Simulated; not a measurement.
{"formula": "Rh2O3", "space_group": "R-3c", "property": "the band gap in LAK, TASK, mTASK or HLE17, semilocal stand-ins for a hybrid", "method": {"name": "a meta-GGA made for gaps, starting from the crystal as relaxed in r²SCAN", "program": "VASP 6.6.1", "settings": {"functional": "TASK"}, "run_in": "TASK", "in_general": "Each meta-GGA is self-consistent on the ground state's structure and magnetic order, without spin–orbit coupling. In our tests against measured gaps, mean errors for s–p semiconductors and wide-gap insulators were: TASK +0.1 and −0.5 eV, mTASK +0.4 and +0.5, LAK −0.2 and −2.4, HLE17 −0.3 and −1.7, and r²SCAN −0.6 and −2.5. All were low for oxides with empty d shells, and TASK averaged −0.7 in oxides and fluorides. VASP gives the levels, and our own scripts find the band edges. Any check in GPAW calls Libxc through a wrapper of our own for LAK and HLE17, and makes some of its PAW files afresh."}, "values": {"band_gap_in_TASK_in_eV": 0.92, "excess_of_the_least_direct_gap_over_the_band_gap_in_TASK_in_eV": 0.22}, "structure": {"cell": {"a": 5.139, "c": 13.879}, "sites": [["Rh", "12c", 0, 0, 0.151], ["O", "18e", 0.2998, 0, 0.25]], "relaxed_in": "r²SCAN", "starting_structure": "a calculated one from the Materials Project"}, "notes_on_the_results": {"notes": ["Band gap in TASK, by VASP, on the structure that r²SCAN gave: 0.92 eV, indirect, from Γ to the zone-boundary point k = (0, 0.5, 1). The least direct gap is 1.14 eV, at a point near k = (0, 0.16, 0.17). Here k is in the reciprocal axes of the conventional cell.", "Band gap in r²SCAN itself, by our DFT code in the ground state: 0.98 eV, indirect, from Γ to the zone-boundary point k = (0, 0.5, 1)."]}, "run_times": {"this_calculation": ["VASP, TASK ground state and band-edge search (10 atoms, 6×6×6 k-mesh): 3.4 min on 16 vCPUs (Intel Xeon)."]}}